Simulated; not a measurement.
{"formula": "YB3O6", "space_group": "Ibam", "property": "spin–orbit splittings at the band edges", "method": {"name": "r²SCAN with spin–orbit coupling", "program": "dft", "known_error": "In our tests on 11 semiconductors with no atom heavier than tellurium, r²SCAN's split-off energies were typically 5% under the measured ones (in Carrier and Wei, arXiv:cond-mat/0403409), while its gaps are usually too narrow, and its spin splittings have had only one test against measurement (Sakano et al., arXiv:1205.3005)."}, "notes": ["The bands, and so the gap, were made self-consistent with spin–orbit coupling, with no atom moved.", "The crystal has an inversion, which with time reversal keeps every level twofold, so no band's spins are split.", "Coordinates of k are in the reciprocal axes of the conventional cell.", "The remaining notes are on the crystal's structure and ground state.", "The gap in r²SCAN is typically 20 to 30% too narrow, by our tests."], "values": {"r²SCAN_gap_without_the_coupling_eV": 5.64, "r²SCAN_gap_with_the_coupling_eV": 5.64, "valence_top_at": "near k = (0, 0.83, 0)", "conduction_bottom_at": "Γ", "valence_spin_splitting_meV": 0, "valence_spin_splitting_coefficient_α_eV_Å": 0, "conduction_spin_splitting_meV": 0, "conduction_spin_splitting_coefficient_α_eV_Å": 0}, "structure": {"cell": {"a": 6.062, "b": 8.327, "c": 7.759}, "sites": [["Y", "4a", 0, 0, 0.25], ["B", "4b", 0.5, 0, 0.25], ["B", "8j", 0.1199, 0.3142, 0], ["O", "8j", 0.0664, 0.1588, 0], ["O", "16k", 0.1529, 0.3997, 0.1519]], "relaxed_in": "r²SCAN", "starting_structure": "a calculated one from the Materials Project"}, "ground_state": {"method": "r²SCAN", "program": "dft", "energy_above_hull_meV_per_atom": 0, "magnetic_order": "none"}, "notes_on_the_results": {"notes": ["Without the coupling, neither edge is a threefold level that lies clear of the other bands, so no split-off energy is given.", "The remaining notes are on the crystal's structure and ground state.", "The crystal's relaxation began in space group C2/c with 20 atoms in the primitive cell, and ended within 0.03 Å of the higher symmetry of space group Ibam."]}, "run_times": {"this_property": ["r²SCAN+SOC single point with band energies (20 atoms, 45 k-points, with a search for the band edges over many further k-points): 18 s on 16 vCPUs (AMD EPYC)."]}}